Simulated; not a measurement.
{"formula": "LaScIr4", "space_group": "F-43m", "property": "orbital make-up of the electronic states", "method": {"name": "r²SCAN, with Löwdin's projections of the states", "program": "our DFT code", "known_error": "In our tests on 61 crystals, our DFT code and VASP agreed within 0.05 eV on a centre and 1 point on a share nine times in ten, but another choice of orbitals often changes a share by 10 to 60% of itself, and typically moves a centre by 0.1 eV, or by 0.3 for an early metal's d and 0.7 for a metal's p."}, "notes": ["Our DFT code projects the states on free atoms' orbitals, made orthogonal by Löwdin's method, and our own script averages over energy, so counts and shares are approximate.", "A shell's centre is the mean energy of the middle 80% of its filled states, over all its element's atoms, and its marks are the means around their 10% and 90% points. Its count includes its share of the bonds, so a formally empty shell has one too.", "Energies are from the Fermi level, and states are counted down to −12 eV, or −17 for La 5d and Sc 3d. A shell may have gaps between its marks, so its centre is a mean and needn't be a level. Weight in a distant band can pull a mark far out, and the centre too.", "Densities of states are of both spins, and are converged to about 5%, except beside narrow peaks and in dips. Those at the Fermi level are averaged over about 0.1 eV, so beside a steep edge they take in its tail.", "The rest of the states lies in shells that aren't named, such as most elements' outer s, or in no orbital, as between the atoms. Most metals' empty p shells aren't projected on, so their neighbours' counts and shares take in part of that weight.", "The d shells of La and Sc are wide enough to take in part of the neighbours' states, so their weight in the filled states and at the Fermi level can be too high.", "The f shell of La is empty in the free atom, so its count is mixed in from other states, and its weight in the filled states and at the Fermi level depends much on the projection.", "These states are calculated without spin–orbit coupling, which would split Ir 5d."], "caution": "The crystal's structure or ground state is in some doubt; see the notes after the results.", "structure": {"cell": {"a": 7.549}, "sites": [["La", "4a", 0, 0, 0], ["Sc", "4c", 0.25, 0.25, 0.25], ["Ir", "16e", 0.6244, 0.6244, 0.6244]], "relaxed_in": "r²SCAN", "starting_structure": "a calculated one from the Alexandria database"}, "values": {"filled_shells": {"La 5d": {"electrons_per_atom": 2.5, "centre_eV": -3.11, "lower_mark_eV": -5.6, "upper_mark_eV": -0.7}, "La 4f": {"electrons_per_atom": 0.3, "centre_eV": -2.12, "lower_mark_eV": -4.5, "upper_mark_eV": -0.4}, "Sc 3d": {"electrons_per_atom": 1.7, "centre_eV": -2.52, "lower_mark_eV": -5.2, "upper_mark_eV": -0.6}, "Ir 5d": {"electrons_per_atom": 7.9, "centre_eV": -2.92, "lower_mark_eV": -5.2, "upper_mark_eV": -0.6}}, "states_at_the_fermi_level_per_eV_per_atom": 0.47, "mean_states_per_eV_per_atom_in_ranges_from_the_fermi_level": {"−1.5 to 0 eV": 1.12, "−0.3 to 0 eV": 1.14, "0 to 0.3 eV": 0.41, "0 to 1.5 eV": 0.68}, "shares_at_the_fermi_level_percent": {"Ir 5d": 67, "La 5d": 16, "Sc 3d": 8, "La 4f": 1, "the rest": 8}, "states_at_the_fermi_level_per_eV_per_atom_of_its_element": {"La 5d": 0.44, "La 4f": 0.031, "Sc 3d": 0.23, "Ir 5d": 0.47}}, "ground_state": {"method": "r²SCAN", "program": "our DFT code", "energy_above_hull_meV_per_atom": 89, "magnetic_order": "none"}, "notes_on_the_results": {"notes": ["Within 1.5 eV of the Fermi level the density of states, per eV and atom and averaged over about 0.1 eV, is highest (1.83) at −1.00 eV. It stays above half of that from −1.38 to −0.68 eV. Within 1.5 eV of the Fermi level it is lowest (0.33) at +0.10 eV.", "The remaining notes are on the crystal's structure and ground state.", "Spin–orbit coupling takes the ground state's density of states at the Fermi level from 0.47 to 0.71 per eV per atom. So large a change may come from a sharp peak, and is then unreliable."]}, "run_times": {"this_property": ["Our DFT code, r²SCAN single point with density of states (6 atoms, 8×8×8 k-mesh, 15×15×15 k-mesh for the density of states): 38 s on 4 vCPUs (Intel Xeon)."]}}